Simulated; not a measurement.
{"formula": "InSb", "space_group": "F-43m", "property": "a dopant's or impurity's charge states, levels and formation energy", "of": {"defect": "Sr on In's site"}, "series": ["Guests on In's site in InSb (F-43m)", "Sr on In's site in different crystals"], "results": {"r²SCAN+rVV10": {"method": {"name": "r²SCAN+rVV10 supercell at one k-point, searched from several starting structures in PBEsol, corrected for its size, and set against HSE06's band edges, with the energies of the states that are stable or nearly so from a larger supercell of 128 atoms at four k-points", "program": "VASP 6.6.1 for the supercells and the alignment of the band edges, and our DFT code for the host's permittivities, gap in HSE06 and competing phases, with our own scripts for the search, the relaxations and the size correction", "known_error": "As it's run here, 23 levels of single acceptors were 0.20 eV from measured ones on average, or 48% of their mean depth, and mostly too deep. It gave no value for 1 more, which may be the harder ones. For impurities of all sorts it missed our pass mark in Ge, since it lacked over a fifth of the levels and it often mistook the change from one guest to another: 29 levels were 24% of the gap off on average, and mostly too high. The tests of the method as it's run here weren't blind: the calculation, and our rules for which values count, were refined after results on those cases had been seen, though nothing was fitted to them. With earlier builds and no larger supercell, a blind test missed our pass mark on 15 acceptors, whose depths were 0.20 eV from measured ones on average (75% of the mean depth), and mostly too large. Formation energies were checked only for 8 interstitial 3d metals in Si, and were 0.43 eV (16%) from measured ones on average, and mostly too low.", "formation_energies": "They are VASP's, all lowered by 0.01 eV, which is our DFT code's difference from it on single points at a charge of −1, each with its own elements. That is because VASP's PAW files here are lighter."}, "values": {"host_band_gap_in_HSE06_eV": 0.36, "stable_charges": [1, -1], "further_charges_may_be_stable": true, "transition_levels": [{"charges": "+1/-1", "above_valence_band_eV": 0.07, "below_conduction_band_eV": 0.29}], "formation_energy_with_fermi_level_at_valence_band_top_eV": {"+1": 0.18, "0": 0.3, "-1": 0.32}, "formation_energy_with_fermi_level_in_mid_gap_eV": 0.14, "growth_for_these_energies": {"chemical_potentials_from_elements_at_0_K_eV": {"Sr": 0.0, "In": 0.0}}}, "bader_charges": {"method": "Bader's partition of r²SCAN+rVV10's density in our DFT code, on VASP's structures and spins, in units of e. They are usually much smaller than formal charges.", "by_the_cell's_charge": {"+1": {"guest": 1.42, "atom_that_it_replaces": 0.53, "nearest_neighbours": [{"element": "In", "count": 2, "mean_charge": 0.47, "in_the_perfect_crystal": 0.53}, {"element": "Sb", "count": 6, "mean_charge": -0.61, "in_the_perfect_crystal": -0.53}]}, "−1": {"guest": 1.36, "atom_that_it_replaces": 0.53, "nearest_neighbours": [{"element": "In", "count": 3, "mean_charge": 0.4, "in_the_perfect_crystal": 0.53}, {"element": "Sb", "count": 6, "mean_charge": -0.68, "in_the_perfect_crystal": -0.53}]}}}, "second_code": {"method": "Our DFT code repeated the stable states in r²SCAN+rVV10 as single points on VASP's structures and spins, with its own PAW files and its own energies of the elements. It then searched each for a lower electronic state, with the spin free and the atoms held. The structures, the band edges, any change in a larger supercell and any hydrogen-like estimate are taken from the first calculation, so those aren't checked.", "levels_above_valence_band": {"(+1/−1)": {"VASP_eV": 0.07, "dft_eV": 0.07, "difference_as_percent_of_the_gap": 0.3}}, "formation_energy_from_the_elements_in_mid_gap": {"VASP_eV": 0.15, "dft_eV": 0.14, "difference_as_percent": -8.1}, "search_by_charge": {"+1": "It found no state more than 0.05 eV lower.", "−1": "It found no state more than 0.05 eV lower."}}}, "HSE06": {"method": {"name": "HSE06 supercell at one k-point, with the atoms relaxed from where r²SCAN+rVV10 left them after a search in PBEsol, and corrected for its size, with r²SCAN+rVV10's changes of energy in a larger supercell of 128 atoms at four k-points", "program": "Our DFT code, after the semilocal runs in VASP 6.6.1, with our own scripts for the search, the relaxations and the size correction", "known_error": "As it's run here, 22 levels of single acceptors were 0.12 eV from measured ones on average, or 29% of their mean depth. It gave no value for 2 more, which may be the harder ones. For impurities of all sorts it missed our pass mark in Ge, since it lacked over a fifth of the levels and it often mistook the change from one guest to another: 30 levels were 24% of the gap off on average, and mostly too high. The tests of the method as it's run here weren't blind: the calculation, and our rules for which values count, were refined after results on those cases had been seen, though nothing was fitted to them."}, "values": {"host_band_gap_eV": 0.36, "stable_charges": [0, -1], "transition_levels": [{"charges": "0/-1", "above_valence_band_eV": 0.16, "below_conduction_band_eV": 0.2}], "capture_of_a_carrier": {"charge_before": 0, "captures": "electron", "zero_phonon_line_eV": 0.2, "relaxation_energy_eV": 0.4, "mean_phonon_energy_meV": null, "huang_rhys_factor": null, "classical_barrier_to_nonradiative_capture_eV": null, "emission_peak_if_radiative_eV": null, "emission_width_at_300_K_eV": null}}, "second_code": {"method": "For a random sample, VASP repeated this study in HSE06 with its own PAW files, from the same structures of r²SCAN's, which it relaxed. It shares the host's gap, the step from the supercell's k-point to the valence-band top, the permittivity and r²SCAN's changes in a larger supercell. It tried only the spins that r²SCAN had, and made no search for a lower state.", "levels_above_valence_band": {"(0/−1)": {"dft_eV": 0.16, "VASP_eV": 0.23, "difference_as_percent_of_the_gap": 21.1}}, "formation_energy_from_the_elements_in_mid_gap": {"dft_eV": 0.41, "VASP_eV": 0.48, "difference_as_percent": 17.7}}}, "DD-RSH-CAM": {"method": {"name": "DD-RSH-CAM supercell at one k-point, with the atoms relaxed from where r²SCAN+rVV10 left them after a search in PBEsol, and corrected for its size, with r²SCAN+rVV10's changes of energy in a larger supercell of 128 atoms at four k-points", "program": "Our DFT code, after the semilocal runs in VASP 6.6.1, with our own scripts for the search, the relaxations and the size correction", "known_error": "As it's run here, 20 levels of single acceptors were 0.53 eV from measured ones on average, or 122% of their mean depth, and mostly too deep. We count that as a miss. It gave no value for 4 more, which may be the harder ones. For impurities of all sorts it missed our pass mark in Ge, since it lacked over a fifth of the levels and it often mistook the change from one guest to another: 30 levels were 23% of the gap off on average, and mostly too high. The tests of the method as it's run here weren't blind: the calculation, and our rules for which values count, were refined after results on those cases had been seen, though nothing was fitted to them."}, "values": {"host_band_gap_eV": 0.44, "stable_charges": [0, -1], "transition_levels": [{"charges": "0/-1", "above_valence_band_eV": 0.14, "below_conduction_band_eV": 0.3, "doubt": "Its hole may be widely spread, which in so small a cell makes it too deep"}]}, "second_code": {"method": "For a random sample, VASP repeated this study in DD-RSH-CAM with its own PAW files, from the same structures of r²SCAN's, which it relaxed. It shares the host's gap, the step from the supercell's k-point to the valence-band top, the permittivity and r²SCAN's changes in a larger supercell. It tried only the spins that r²SCAN had, and made no search for a lower state.", "differences": "The charges that come out stable in the supercell, before any doubt of them, are 0, −1 in our DFT code, but 0 in VASP."}}}, "agreement": "The functionals r²SCAN+rVV10, HSE06 and DD-RSH-CAM agree that this defect can turn negative (an acceptor level), but not on whether it can also turn positive (a donor level): in r²SCAN+rVV10 it is stable at a charge of +1 and −1; in HSE06 and DD-RSH-CAM at 0 and −1. A level counts here however deep it is, and needn't dope the crystal. Further charges may be stable in r²SCAN+rVV10. The one level that can be compared is (0/−1): HSE06 and DD-RSH-CAM put it 44% and 32% of the way up their gaps, and differ by 12% of the gap. These results aren't independent: the hybrids start from r²SCAN+rVV10's structures and spins, or from each other's, and try no other charge, and r²SCAN+rVV10 takes HSE06's band edges.", "formation_energy_from_the_elements_in_mid_gap": {"about": "The guest comes from its element at 0 K, and any atom that it replaces returns to its own, so no compound limits their chemical potentials. The Fermi level is in the middle of HSE06's gap, and each method has its own lowest charge there. The elements have r²SCAN's structures and magnetic orders in each method, but for weak moments and moves worth under 0.05 eV, and any change that r²SCAN found in a larger supercell is added in each. Unless it's noted otherwise, the r²SCAN and rev-vdW-DF2 values are VASP's, shifted by our DFT code's difference from it on single points in r²SCAN. The HSE06 value comes from the same code and supercells as its levels, with no dispersion forces. The rev-vdW-DF2 value comes from single points in VASP on r²SCAN's structures and spins, at each charge within 0.5 eV of the lowest in r²SCAN. HSE06's and rev-vdW-DF2's formation energies haven't been checked against measurements.", "r²SCAN+rVV10": {"program": "VASP, shifted towards our DFT code", "charge": -1, "energy_eV": 0.14}, "HSE06": {"program": "our DFT code", "charge": -1, "energy_eV": 0.41, "by_charge_with_fermi_level_at_valence_band_top_eV": {"0": 0.44, "−1": 0.59}}, "rev-vdW-DF2": {"program": "VASP, shifted towards our DFT code", "charge": -1, "energy_eV": -0.2}, "agreement": {"on_the_sign": "they disagree", "spread_eV": 0.61, "spread_as_percent_of_the_mean_size": 244}}, "explaining_quantities": {"about": "These are for the first supercell, and the charges that came out stable, except those whose energy is only an estimate. Each functional relaxes from the last one's structure, and stops once it's predicted to gain under 8 meV more (16 in r²SCAN, after its first step), so distances may be a few hundredths of an Å off its own minimum, or still the last one's. One k-point can split bonds that should be equal, by as much as 6% for a soft centre in a narrow gap, and so a splitting of that size doesn't show a real distortion. A guest's move off its site may be false too. Orbitals are Kohn–Sham ones at the supercell's one k-point, which misses the band edges, and count from that functional's own valence-band top with no correction for the cell's charge, so they aren't transition levels. The nearest atoms needn't all be bonded.", "host_band_edges_on_r²SCAN+rVV10's_structure_with_the_mean_potentials_aligned": {"r²SCAN+rVV10": {"valence_band_top_eV": 0.0, "conduction_band_bottom_eV": 0.11}, "HSE06": {"valence_band_top_eV": -0.2, "conduction_band_bottom_eV": 0.16}}, "host_static_permittivity_in_HSE06_principal_values": [16.0, 16.0, 16.0], "r²SCAN+rVV10": {"moments_and_shares": "within VASP's atomic spheres", "nearest_atoms_of_the_replaced_atom_Å": {"Sb": [2.82, 2.82, 2.82, 2.82]}, "by_charge": {"+1": {"nearest_atoms_Å": {"Sb": [3.16, 3.27, 3.36, 3.37, 3.76, 3.77], "In": [3.85, 3.86, 3.94, 3.95]}, "guest_off_its_site_Å": 1.48, "largest_move_of_a_host_atom_Å": 1.21, "the_cell's_moment_μB": 0, "highest_filled_orbital": {"eV": -0.27, "percent_on_the_guest": 0}, "lowest_empty_orbital": {"eV": 0.68, "percent_on_the_guest": 3}}, "-1": {"nearest_atoms_Å": {"Sb": [3.11, 3.11, 3.13, 3.48, 3.5, 3.51], "In": [3.31, 3.31, 3.33]}, "guest_off_its_site_Å": 2.27, "largest_move_of_a_host_atom_Å": 0.86, "the_cell's_moment_μB": 0, "highest_filled_orbital": {"eV": 0.02, "percent_on_the_guest": 2}, "lowest_empty_orbital": {"eV": 1.2, "percent_on_the_guest": 1}}}}, "HSE06": {"moments_and_shares": "Hirshfeld's and Voronoi's, in our DFT code", "nearest_atoms_of_the_replaced_atom_Å": {"Sb": [2.82, 2.82, 2.82, 2.82]}, "by_charge": {"0": {"nearest_atoms_Å": {"Sb": [3.1, 3.15, 3.25, 3.27]}, "guest_off_its_site_Å": 1.2, "largest_move_of_a_host_atom_Å": 1.19, "the_cell's_moment_μB": 1, "moment_on_the_guest_μB": 0.07, "highest_filled_orbital": {"eV": 0.04, "percent_on_the_guest": 4}, "lowest_empty_orbital": {"eV": 0.62, "percent_on_the_guest": 6}}, "-1": {"nearest_atoms_Å": {"Sb": [3.07, 3.07, 3.09, 3.5, 3.52, 3.53], "In": [3.31, 3.31, 3.33]}, "guest_off_its_site_Å": 2.23, "largest_move_of_a_host_atom_Å": 0.83, "the_cell's_moment_μB": 0, "highest_filled_orbital": {"eV": -0.06, "percent_on_the_guest": 2}, "lowest_empty_orbital": {"eV": 1.54, "percent_on_the_guest": 1}}}}, "DD-RSH-CAM": {"moments_and_shares": "Hirshfeld's and Voronoi's, in our DFT code", "nearest_atoms_of_the_replaced_atom_Å": {"Sb": [2.82, 2.82, 2.82, 2.82]}, "by_charge": {"0": {"nearest_atoms_Å": {"Sb": [3.09, 3.15, 3.25, 3.27], "In": [3.81, 3.86]}, "guest_off_its_site_Å": 1.33, "largest_move_of_a_host_atom_Å": 1.29, "the_cell's_moment_μB": 1, "moment_on_the_guest_μB": 0.06, "highest_filled_orbital": {"eV": 0.06, "percent_on_the_guest": 4}, "lowest_empty_orbital": {"eV": 0.62, "percent_on_the_guest": 6}}, "-1": {"nearest_atoms_Å": {"Sb": [3.08, 3.08, 3.1, 3.48, 3.51, 3.51], "In": [3.31, 3.31, 3.33]}, "guest_off_its_site_Å": 2.25, "largest_move_of_a_host_atom_Å": 0.88, "the_cell's_moment_μB": 0, "highest_filled_orbital": {"eV": -0.03, "percent_on_the_guest": 2}, "lowest_empty_orbital": {"eV": 1.54, "percent_on_the_guest": 1}}}}}, "structure": {"host": {"relaxed_in": "r²SCAN+rVV10", "relaxed_by": "our DFT code", "cell": {"a": 6.521}, "sites": [["In", "4a", 0, 0, 0], ["Sb", "4c", 0.25, 0.25, 0.25]], "starting_structure": "a measured one from the Crystallography Open Database"}, "defect_in_r²SCAN+rVV10": {"supercell_vectors_Å": [[9.781, 0.0, -9.781], [0.0, 9.781, -9.781], [9.781, 9.781, 0.0]], "the_16_nearest_atoms_from_the_guest_by_charge_Å": {"+1": [["Sb", -2.24, -0.06, 2.24], ["Sb", 2.29, -0.43, -2.29], ["Sb", 1.22, 2.76, 1.49], ["Sb", -1.48, 2.77, -1.22], ["Sb", 1.37, -3.08, 1.66], ["Sb", -1.65, -3.11, -1.36], ["In", -0.03, -1.82, -3.39], ["In", 3.41, -1.81, 0.04], ["In", -3.55, -1.69, 0.33], ["In", -0.32, -1.68, 3.57], ["In", -3.34, 1.59, -2.99], ["In", 3.0, 1.59, 3.35], ["In", -0.13, -4.97, 0.16], ["In", 3.21, 2.11, -3.18], ["Sb", -1.79, -0.09, -4.73], ["Sb", 4.75, -0.09, 1.81]], "-1": [["Sb", -0.36, -0.28, 3.08], ["Sb", 3.08, -0.27, -0.34], ["Sb", -0.23, 3.11, -0.24], ["In", 1.59, -2.02, -2.08], ["In", -2.09, -2.03, 1.57], ["In", -2.02, 1.69, -2.04], ["Sb", -0.28, -3.45, -0.3], ["Sb", -3.48, -0.22, -0.29], ["Sb", -0.27, -0.22, -3.49], ["Sb", 2.4, 2.56, 2.39], ["In", 1.26, -1.96, 4.61], ["In", 4.63, -1.95, 1.26], ["In", -2.02, 1.32, 4.63], ["In", 4.64, 1.32, -2.02], ["In", -1.97, 4.68, 1.3], ["In", 1.3, 4.69, -1.98]]}}}, "notes": {"on all the methods": ["Charges from +1 to −1 were calculated, in a supercell of 54 atoms whose images lie 13.8 Å apart. There, at one mean-value k-point, away from Γ, VASP relaxed 42 defect structures with PBEsol, and then, with r²SCAN+rVV10, the best at each charge that the defect held. A relaxation stops, often at its first step in the second functional, once it is predicted to gain under 4 meV more in the first or 8 meV in the second (16 after its first step), and that gain is counted. One that runs out of steps may have up to 50 meV left. The size correction (after Kumagai and Oba) uses a static permittivity of 16.0, from our DFT code's perturbation theory with HSE06. That permittivity may not be converged. Of the structures in PBEsol, 28 began from random distortions, at charges of +1, 0 and −1, and three of these came to no usable end. Where PBEsol left other forms near the best there, the lowest few were relaxed in r²SCAN+rVV10 too. Last, three in PBEsol began from the best structure of a nearby charge. That stage found no clearly lower state that is counted. Since the first supercell's size can decide between close structures, four more of them, at charges of +1, 0 and −1, were relaxed in r²SCAN+rVV10 in a larger one too. No clearly lower state came of that.", "At a charge of −1 it has moved so far that it is really an interstitial beside a vacancy.", "At a charge of +1 the larger supercell changed the energy by far more than is usual, so the two cells may have relaxed to different structures, and the energies and levels there are less sure.", "Only the nearest neighbours are listed, so longer bonds may be left out.", "Every value leaves out spin–orbit coupling.", "The host was relaxed with its symmetry kept. On a coarser k-mesh that both codes took, VASP's gap with the supercell's PAW files differs from our DFT code's in HSE06 by +0.021 eV (+5.8%), and in DD-RSH-CAM by +0.098 eV (+22.5%). The conduction-band bottom is set by our DFT code's gap, so depths below it from VASP's cells would change by as much against VASP's own.", "DD-RSH-CAM's share of exact exchange comes from the electronic permittivity in HSE06, since r²SCAN nearly closes the gap, and wasn't made self-consistent. Fitted to the screening in the random-phase approximation on r²SCAN's bands, its inverse range is 1.12 Å⁻¹.", "Spin–orbit coupling closes the host's gap in r²SCAN, or nearly does, and may invert its bands, so that gap's change may understate how far the edges move.", "The search can still miss a lower structure. In 91 settled defects of a random sample, twelve further random starting structures at each charge that they held lowered the least energy at some Fermi level by over 0.1 eV in 11, in r²SCAN's first supercell. The median of those falls was 0.4 eV (17% of the gap), and the largest 1.9 eV. Counting unstable charges too, 27 of 424 states fell by over 0.1 eV. This record's values include no such further random structures.", "To scale any error here, 0.1 eV is 28% of this crystal's gap in HSE06. The tests and other runs of ours that the methods' notes cite mostly used earlier builds of the programs."], "on r²SCAN+rVV10": ["Aligned by the mean electrostatic potential, HSE06's valence-band top lies 0.20 eV below r²SCAN+rVV10's, and its conduction-band bottom 0.05 eV above r²SCAN+rVV10's, whose gap is 0.11 eV with the supercell's settings. Spin–orbit coupling is left out, and may narrow that gap by up to a few tenths of an eV. Unless it is said below, a deep level stays put while those edges move, so its depth changes by that edge's shift.", "With r²SCAN+rVV10, VASP also relaxed the states that are stable or nearly so in a larger supercell, of 128 atoms whose images lie 18.4 Å apart, and corrected them likewise. That changed their energies by +0.76 eV at +1, +0.24 eV at 0 and +0.17 eV at −1. In that cell they and the perfect crystal were last relaxed with four k-points in place of one, which by itself changed their energies by up to 0.26 eV, except that a state with a trapped or a widely spread carrier kept one, and takes that change from a state without it. The results include those changes, while the structures are the first cell's. Any other charge takes the change of the nearest one that was repeated. Counting from the valence-band top, the first cell alone gave (+1/0) shallow, under 0.01 eV from the conduction-band bottom by a hydrogen-like model. A still larger cell might move (+1/−1) and the formation energy by up to as much again, either way.", "The level (+1/−1) takes more than one electron at once, but there the charge 0 lies 0.05 eV higher, so near that a negative U isn't shown.", "At a charge of −1, it has 6 Sb at 3.11 to 3.51 Å and 3 In at 3.32 Å, where In had 4 Sb at 2.82 Å (of which 1 Sb is now 4.24 Å away), and lies 2.3 Å off the site, and one Sb atom has moved 0.9 Å towards the defect's site. At a charge of +1, it has 6 Sb at 3.16 to 3.77 Å and 2 In at 3.85 Å, where In had 4 Sb at 2.82 Å, and lies 1.5 Å off the site, and one Sb atom has moved 1.2 Å away from the defect's site, and two Sb have formed a bond of 3.08 Å.", "The level (+1/−1) lies so near the valence-band top that the charge +1 may not be stable.", "The formation energies count from the elements at 0 K, and not from a real growth, since a compound that limits that is held out so that predictions can be checked on it. So they don't tell how readily the defect forms, and may be below zero.", "This Sr has no valence electron left to give once the defect's charge is −1, so at +1 the further holes are on the host's atoms."], "on HSE06": ["Our DFT code then relaxed the perfect cell and three of the defect's structures in HSE06, on the same lattice but without dispersion forces. The perfect cell's atoms hardly moved. The valence-band top is the perfect cell's highest level, moved by HSE06's step from its k-point to the true top, and the gap of 0.4 eV is HSE06's by our DFT code. Spin–orbit coupling is left out, and may narrow that gap by up to a few tenths of an eV.", "At each structure's end our DFT code searched for a lower electronic state, with the net spin free. The atoms were held in that search, so it can miss a state that is lower only once they have moved. For the states that count it found none more than 0.03 eV lower.", "With r²SCAN+rVV10, VASP also relaxed the states that are stable or nearly so in a larger supercell, of 128 atoms whose images lie 18.4 Å apart, and corrected them likewise. That changed their energies by +0.76 eV at +1, +0.24 eV at 0 and +0.17 eV at −1. In that cell they and the perfect crystal were last relaxed with four k-points in place of one, which by itself changed their energies by up to 0.26 eV, except that a state with a trapped or a widely spread carrier kept one, and takes that change from a state without it. HSE06 wasn't run in that cell, and its energies at those charges are given the same changes. A still larger cell might move a level by up to as much again, either way. Any other charge takes the change of the nearest one that was repeated.", "As the Fermi level rises through the gap, the defect's charge goes from 0 to −1. (0/−1) lies 0.16 eV above the valence-band top and 0.20 eV below the conduction-band bottom. No positive state was found to be stable in the gap (though the crossing (+1/0) lies only 0.18 eV inside the valence band).", "Counting from the valence-band top, the study from r²SCAN+rVV10's energies, in the same gap, has (+1/−1) at 0.07 eV.", "At a charge of −1, it has 6 Sb at 3.07 to 3.53 Å and 3 In at 3.32 Å, where In had 4 Sb at 2.82 Å (of which 1 Sb is now 4.23 Å away), and lies 2.2 Å off the site, and one Sb atom has moved 0.8 Å towards the defect's site. At a charge of 0, with one unpaired electron and 57% of the atoms' spin on three Sb, it has 4 Sb at 3.10 to 3.27 Å, where In had 4 Sb at 2.82 Å, and lies 1.2 Å off the site, and one Sb atom has moved 1.2 Å away from the defect's site.", "The defect's own relaxation in HSE06 gained 0.02 eV at +1, 0.04 eV at 0 and 0.02 eV at −1.", "At a charge of 0 the defect can capture an electron from the conduction-band bottom, which frees 0.20 eV. The atoms then rearrange, by 24.4 amu^½ Å in mass-weighted distance, and give 0.40 eV to phonons, which is more than that, so it gives off no light. An atom moves by 1.5 Å or more, even to the nearest copy of the final structure. Any error in HSE06's gap passes into these energies. So this capture's relaxation probably includes a step from one well to another, which one pair of parabolas doesn't describe, and no phonon energy, Huang–Rhys factor, barrier or width is given. This hybrid's light, as it's calculated here, wasn't checked against measurement. This capture's relaxation rests on one k-point in the first supercell, and has no usable check on more. "], "on DD-RSH-CAM": ["Our DFT code then relaxed the perfect cell and three of the defect's structures in DD-RSH-CAM, on the same lattice but without dispersion forces. The perfect cell's atoms hardly moved. The valence-band top is the perfect cell's highest level, moved by DD-RSH-CAM's step from its k-point to the true top, and the gap of 0.4 eV is DD-RSH-CAM's by our DFT code. Spin–orbit coupling is left out, and may narrow that gap by up to a few tenths of an eV. DD-RSH-CAM's share of exact exchange falls from 100% at short range to 7% at long range, which is the inverse of the crystal's electronic permittivity, and is half way between at 0.4 Å.", "A carrier is widely spread in the hybrid. In so small a cell such a hole's exchange with itself and the size correction tend to make its level too deep, and it may really be shallow.", "At each structure's end our DFT code searched for a lower electronic state, with the net spin free. The atoms were held in that search, so it can miss a state that is lower only once they have moved. For the states that count it found none more than 0.03 eV lower.", "With r²SCAN+rVV10, VASP also relaxed the states that are stable or nearly so in a larger supercell, of 128 atoms whose images lie 18.4 Å apart, and corrected them likewise. That changed their energies by +0.76 eV at +1, +0.24 eV at 0 and +0.17 eV at −1. In that cell they and the perfect crystal were last relaxed with four k-points in place of one, which by itself changed their energies by up to 0.26 eV, except that a state with a trapped or a widely spread carrier kept one, and takes that change from a state without it. DD-RSH-CAM wasn't run in that cell, and its energies at those charges are given the same changes. A still larger cell might move a level by up to as much again, either way. Any other charge takes the change of the nearest one that was repeated.", "As the Fermi level rises through the gap, the defect's charge goes from 0 to −1. (0/−1) lies 0.14 eV above the valence-band top and 0.30 eV below the conduction-band bottom. No positive state was found to be stable in the gap (though the crossing (+1/0) lies only 0.10 eV inside the valence band).", "Counting from the valence-band top, the study from r²SCAN+rVV10's energies, in HSE06's gap of 0.4 eV, has (+1/−1) at 0.07 eV. That puts (+1/−1) 0.29 eV below HSE06's conduction-band bottom.", "At a charge of −1, it has 6 Sb at 3.08 to 3.51 Å and 3 In at 3.32 Å, where In had 4 Sb at 2.82 Å (of which 1 Sb is now 4.19 Å away), and lies 2.2 Å off the site, and one Sb atom has moved 0.9 Å towards the defect's site. At a charge of 0, with one unpaired electron and 54% of the atoms' spin on three Sb, it has 4 Sb at 3.09 to 3.27 Å, where In had 4 Sb at 2.82 Å, and lies 1.3 Å off the site, and one Sb atom has moved 1.3 Å away from the defect's site.", "The defect's own relaxation in DD-RSH-CAM gained 0.01 eV at +1, 0.01 eV at 0 and 0.02 eV at −1. At a charge of 0 a carrier has a wide orbital, which in so small a cell gains up to 0.11 eV too much by exchange with itself, so it may be bound that much less."]}, "run_times": ["HSE06 single point, with a search for lower states, in our DFT code, 2 runs (54 atoms): 128 to 195 s each on 8 vCPUs (AMD EPYC).", "HSE06 relaxation, with a search for lower states, in our DFT code, 4 runs (54 atoms): 96 to 1,381 s each on 8 vCPUs (AMD EPYC, Intel Xeon).", "HSE06 band edges of the host in our DFT code (2 atoms): 6 s on 16 vCPUs (AMD EPYC).", "DD-RSH-CAM single point, with a search for lower states, in our DFT code (54 atoms): 255 s on 8 vCPUs (AMD EPYC).", "DD-RSH-CAM relaxation, with a search for lower states, in our DFT code, 4 runs (54 atoms): 141 to 1,800 s each on 8 vCPUs (AMD EPYC, Intel Xeon).", "DD-RSH-CAM band edges of the host in our DFT code (2 atoms): 6 s on 16 vCPUs (AMD EPYC).", "HSE06 single point of a reference in our DFT code, 2 runs (1 atoms): 14 to 15 s each on 8 vCPUs (AMD EPYC, Intel Xeon).", "r²SCAN+rVV10 single point, with a search for lower states, in our DFT code, 3 runs (54 atoms): 46 to 82 s each on 8 vCPUs (AMD EPYC, Intel Xeon).", "r²SCAN+rVV10 single point of a reference in our DFT code, 2 runs (1 atoms): 3 to 6 s each on 8 vCPUs (AMD EPYC)."]}